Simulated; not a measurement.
{"formula": "PbMg2Cl6", "space_group": "P-31m", "property": "orbital make-up of the electronic states", "method": {"name": "r²SCAN+rVV10, with Löwdin's projections of the states", "program": "our DFT code", "known_error": "In our tests on 61 crystals, our DFT code and VASP agreed within 0.05 eV on a centre and 1 point on a share nine times in ten, but another choice of orbitals often changes a share by 10 to 60% of itself, and typically moves a centre by 0.1 eV, or by 0.3 for an early metal's d and 0.7 for a metal's p."}, "notes": ["Our DFT code projects the states on free atoms' orbitals, made orthogonal by Löwdin's method, and our own script averages over energy, so counts and shares are approximate.", "A shell's centre is the mean energy of the middle 80% of its filled states, over all its element's atoms, and its marks are the means around their 10% and 90% points. Its count includes its share of the bonds, so a formally empty shell has one too.", "Energies are from the valence-band top, and states are counted down to −17 eV. A shell may have gaps between its marks, so its centre is a mean and needn't be a level. Weight in a distant band can pull a mark far out, and the centre too.", "The shares of the highest filled and the lowest empty state are means over any states that are degenerate with them. Those within 0.3 eV can differ, since a flatter band nearby can outweigh that state.", "The rest of the states lies in shells that aren't named, such as most elements' outer s, or in no orbital, as between the atoms. Most metals' empty p shells aren't projected on, so their neighbours' counts and shares take in part of that weight.", "These states are calculated without spin–orbit coupling, which would split Pb 6p.", "The remaining notes are on the crystal's structure and ground state.", "Without spin–orbit coupling, the gap in r²SCAN+rVV10 of a halide of Tl or Pb is typically about 10% too narrow.", "With spin–orbit coupling a gap in r²SCAN+rVV10 is usually too narrow, so it needn't be nearer the real one than the gap without."], "values": {"filled_shells": {"Pb 6s": {"electrons_per_atom": 2.0, "centre_eV": -5.77, "lower_mark_eV": -7.4, "upper_mark_eV": -0.4}, "Pb 6p": {"electrons_per_atom": 1.2, "centre_eV": null, "lower_mark_eV": null, "upper_mark_eV": -1.7}, "Cl 3p": {"electrons_per_atom": 5.7, "centre_eV": -1.84, "lower_mark_eV": -3.4, "upper_mark_eV": -0.7}}, "shares_within_0.3_eV_of_the_valence_band_top_percent": {"Cl 3p": 80, "Pb 6s": 18, "the rest": 2}, "shares_within_0.3_eV_of_the_conduction_band_bottom_percent": {"Pb 6p": 72, "Cl 3p": 10, "the rest": 18}, "shares_of_the_highest_filled_state_percent": {"Cl 3p": 78, "Pb 6s": 20, "the rest": 2}, "shares_of_the_lowest_empty_state_percent": {"Pb 6p": 69, "Cl 3p": 8, "the rest": 23}}, "structure": {"cell": {"a": 6.466, "c": 6.155}, "sites": [["Pb", "1a", 0, 0, 0], ["Mg", "2d", "1/3", "2/3", 0.5], ["Cl", "6k", 0.3659, 0, 0.2706]], "relaxed_in": "r²SCAN+rVV10", "starting_structure": "a calculated one from the Alexandria database"}, "ground_state": {"method": "r²SCAN+rVV10", "program": "our DFT code", "energy_above_hull_meV_per_atom": 23, "magnetic_order": "none"}, "notes_on_the_results": {"notes": ["Part of Pb 6p lies far down, among the s bands, which pull its lower mark down to −14.1 eV, and can pull its centre too, which comes out at −4.63 eV, so neither is given as a value."]}, "run_times": {"this_property": ["Our DFT code, r²SCAN+rVV10 single point with density of states (9 atoms, 100 k-points, 900-point k-mesh for the density of states): 10 s on 16 vCPUs (Intel Xeon)."]}}